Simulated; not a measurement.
{"formula": "KCu2TcBr8", "space_group": "P-1", "property": "electric field gradients and quadrupole couplings", "method": {"name": "r²SCAN+U+rVV10 (U = 3 eV on Cu)", "program": "dft", "known_error": "In our tests on 74 crystals, none a known magnet or with a U, 83 quadrupole couplings lay typically 10% from the measured ones, but small ones can be far off, and in four salts with nearly degenerate d orbitals Fe's Mössbauer splittings were mostly 1.6 to 3 times too large."}, "notes": ["The gradients are for atoms at rest. Vzz is the tensor's principal value of largest size. A coupling is the size of eQVzz/h, for the isotope's tabulated quadrupole moment Q (Stone, IAEA, INDC(NDS)-0833, 2021). A site's number counts its element's sites in the structure's order.", "The gradients are those of the magnetic state, whose order, uneven filling of the orbitals or slight distortion can give a site a gradient or an asymmetry that the structure's symmetry forbids. Where it makes a site's atoms differ, the largest is given. An NQR line leaves out the hyperfine field of that order, which would split it.", "The remaining notes are on the crystal's structure and ground state.", "r²SCAN+U+rVV10 can choose the wrong magnetic order, or give one to a crystal that really has none."], "caution": "Some of these results are doubtful; see the notes after them.", "structure": {"cell": {"a": 6.36, "b": 6.722, "c": 8.542, "alpha": 71.74, "beta": 80.64, "gamma": 82.97}, "sites": [["K", "1a", 0, 0, 0], ["Cu", "2i", 0.475, 0.5234, 0.8116], ["Tc", "1g", 0, 0.5, 0.5], ["Br", "2i", 0.0811, 0.5155, 0.7789], ["Br", "2i", 0.1558, 0.8424, 0.3618], ["Br", "2i", 0.3575, 0.2998, 0.4599], ["Br", "2i", 0.5029, 0.7774, 0.9551]], "relaxed_in": "r²SCAN+U+rVV10 (U = 3 eV on Cu)", "starting_structure": "a calculated one from the Alexandria database"}, "values": {"sites": {"K": {"Vzz_1e21_V_per_m2": -1.83, "asymmetry": 0.1, "isotope": "39K", "quadrupole_coupling_size_MHz": 2.67, "highest_NQR_line_MHz": 1.34}, "Cu": {"Vzz_1e21_V_per_m2": -5.56, "asymmetry": 0.77, "Vzz_axis": "at 76° to its shortest bond (to Br)", "isotope": "63Cu", "quadrupole_coupling_size_MHz": 29.6, "highest_NQR_line_MHz": 16.2}, "Tc": {"Vzz_1e21_V_per_m2": -6.85, "asymmetry": 0.53, "isotope": "99Tc", "quadrupole_coupling_size_MHz": 21.4, "highest_NQR_line_MHz": 3.48}, "Br1": {"Vzz_1e21_V_per_m2": 30.4, "asymmetry": 0.51, "isotope": "79Br", "quadrupole_coupling_size_MHz": 227, "highest_NQR_line_MHz": 118}, "Br2": {"Vzz_1e21_V_per_m2": 30.6, "asymmetry": 0.08, "isotope": "79Br", "quadrupole_coupling_size_MHz": 228, "highest_NQR_line_MHz": 114}, "Br3": {"Vzz_1e21_V_per_m2": -29.7, "asymmetry": 0.88, "isotope": "79Br", "quadrupole_coupling_size_MHz": 222, "highest_NQR_line_MHz": 124}, "Br4": {"Vzz_1e21_V_per_m2": 25.5, "asymmetry": 0.85, "isotope": "79Br", "quadrupole_coupling_size_MHz": 190, "highest_NQR_line_MHz": 106}}}, "ground_state": {"method": "r²SCAN+U+rVV10", "program": "dft", "energy_above_hull_meV_per_atom": 45, "magnetic_order": "antiferromagnetic"}, "notes_on_the_results": {"notes": ["By Löwdin's projections, Cu's d orbitals hold 9.72 electrons, and dxy + dx²−y² − (dxz + dyz)/2 − dz² is −0.22, with z along the axis of Vzz. These counts move charge from anions to cations, so they compare only between sites with like neighbours, and to about 0.03 electron. A positive imbalance makes Vzz more positive, but uneven p orbitals, which aren't counted, often outweigh it.", "Where the asymmetry is near 1, Vzz's sign and axis say little.", "The remaining notes are on the crystal's structure and ground state.", "The electrons with a U may settle in several states, and this is the lowest that a search found in this cell.", "The crystal has moments on Tc, which has no U, and in our tests on such compounds so narrow a gap in r²SCAN+U+rVV10 was typically a seventh of HSE06's."]}, "run_times": {"this_property": ["r²SCAN+U+rVV10 single point with electric field gradients (24 atoms, 140 k-points, spin-polarised): 1.9 min on 16 vCPUs (Intel Xeon).", "r²SCAN+U+rVV10 single point (24 atoms, 140 k-points, spin-polarised): 2.3 min on 16 vCPUs (Intel Xeon).", "Together these used 66 vCPU-minutes."]}}